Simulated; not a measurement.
{"formula": "FrAuH2", "space_group": "R-3m", "property": "spin–orbit splittings at the band edges", "method": {"name": "r²SCAN with spin–orbit coupling", "program": "dft", "known_error": "In our tests on 11 semiconductors with no atom heavier than tellurium, r²SCAN's split-off energies were typically 5% under the measured ones (in Carrier and Wei, arXiv:cond-mat/0403409), while its gaps are usually too narrow, and its spin splittings have had only one test against measurement (Sakano et al., arXiv:1205.3005)."}, "notes": ["The bands, and so the gap, were made self-consistent with spin–orbit coupling, with no atom moved.", "The crystal has an inversion, which with time reversal keeps every level twofold, so no band's spins are split.", "Coordinates of k are in the reciprocal axes of the conventional cell.", "The remaining notes are on the crystal's structure and ground state.", "Nearly all the compounds of Fr from which the hull is built are copies of like elements' compounds, so a missing competing phase is likelier than usual.", "The gap in r²SCAN+rVV10 is typically 20 to 30% too narrow, by our tests.", "With spin–orbit coupling a gap in r²SCAN+rVV10 is usually too narrow, so it needn't be nearer the real one than the gap without."], "caution": "The crystal's structure or ground state is in some doubt; see the notes after the results.", "values": {"r²SCAN_gap_without_the_coupling_eV": 3.61, "r²SCAN_gap_with_the_coupling_eV": 3.45, "valence_top_at": "near k = (0, 0, 0.77)", "conduction_bottom_at": "zone-boundary point k = (0, 0, 1.5)", "valence_spin_splitting_meV": 0, "valence_spin_splitting_coefficient_α_eV_Å": 0, "conduction_spin_splitting_meV": 0, "conduction_spin_splitting_coefficient_α_eV_Å": 0}, "structure": {"cell": {"a": 5.83, "c": 9.422}, "sites": [["Fr", "3a", 0, 0, 0], ["Au", "3b", 0, 0, 0.5], ["H", "6c", 0, 0, 0.326]], "relaxed_in": "r²SCAN+rVV10", "starting_structure": "a guess, made by putting other elements into another crystal's structure, with its cell estimated from like compounds, by learned potentials and a fit to DFT's volumes"}, "ground_state": {"method": "r²SCAN+rVV10", "program": "dft", "energy_above_hull_meV_per_atom": 0, "magnetic_order": "none"}, "notes_on_the_results": {"notes": ["Without the coupling, neither edge is a threefold level that lies clear of the other bands, so no split-off energy is given.", "The remaining notes are on the crystal's structure and ground state.", "The crystal's relaxation moved far from the starting structure."]}, "run_times": {"this_property": ["r²SCAN single point, 2 runs (4 atoms): 2 s (108 k-points) and 4 s (500 k-points) on 4 vCPUs (AMD EPYC).", "r²SCAN single point with band energies, 2 runs (4 atoms, 108 k-points): 3 s (bands at 40 k-points) and 8 s (bands at 103 k-points) on 4 vCPUs.", "r²SCAN+SOC single point with band energies (4 atoms, 108 k-points, with a search for the band edges over many further k-points): 15 s on 16 vCPUs (Intel Xeon).", "Together these used 5.1 vCPU-minutes."]}}